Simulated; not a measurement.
{"formula": "ThAu2Ge2", "space_group": "I4/mmm", "property": "surface energy and work function", "of": {"face": "(1 0 3)", "termination": "Au, with Ge at 0.27 Å beneath it as cut"}, "method": {"name": "r²SCAN on a slab", "program": "dft", "known_error": "In our r²SCAN tests, work functions were 0.2 eV too low on average and up to 0.7 (37 faces of 16 crystals), and five elements' mean surface energies within 21% of measurement; compounds' are untested."}, "notes": ["The surface stress is rough: in our test on one face of a metal, it went from 0.8 to 1.9 N/m with the mesh and the thickness.", "The slab is bare and stoichiometric. A learned potential (PET-OMat) chose its cut and starting positions, from which r²SCAN relaxed it, with its middle held. A reconstruction may have been missed, and no other thickness was tried.", "The values leave out spin–orbit coupling."], "caution": "Some of these results are doubtful; see the notes after them.", "values": {"surface_energy_J_per_m2": 0.49, "work_function_eV": 3.99, "tensile_surface_stress_averaged_over_directions_N_per_m": 2.7, "outer_atoms_move_out_from_slab_middle_A": {"Au": -0.45}}, "structure": {"cell": {"a": 4.454, "c": 10.298}, "sites": [["Th", "2a", 0, 0, 0], ["Au", "4d", 0, 0.5, 0.25], ["Ge", "4e", 0, 0, 0.3831]], "relaxed_in": "r²SCAN", "starting_structure": "a calculated one from the Materials Project", "slab": {"atoms": 30, "thickness_A": 16.3, "surface_cell": {"a": 4.45, "b": 8.72, "gamma": 104.8}}}, "ground_state": {"method": "r²SCAN", "program": "dft", "energy_above_hull_meV_per_atom": 72, "magnetic_order": "none"}, "notes_on_the_results": {"notes": ["Relaxed in a learned potential, the crystal itself gains a little by distorting, which may have lowered this surface energy by up to 0.02 J/m².", "The cut breaks 16.0 Th–Au (3.40 Å), 10.6 Th–Ge (3.37 Å), 5.3 Au–Au (3.15 Å), 5.3 Au–Ge (2.62 Å) and 2.7 Ge–Ge (2.41 Å) bonds per nm², for the two new faces together."]}, "run_times": {"this_property": ["The learned potential PET-OMat, first guess at the structure, which DFT may not use (5 atoms): 7 s on 4 vCPUs (AMD EPYC).", "The learned potential PET-OMat, screening and relaxations of candidate slabs, 3 runs (at most 112 atoms): from 35 s (1 face) to 4.8 min (12 faces) on 16 vCPUs (AMD EPYC), summing to 6.2 min.", "r²SCAN relaxation in a fixed cell, 3 runs (cell with vacuum): from 79 s (30 atoms, 36 k-points, 7 steps) to 3.0 min (30 atoms, 45 k-points, 8 steps) on 16 vCPUs (Intel Xeon), summing to 6.7 min.", "r²SCAN single point, 4 runs: from 24 s (10 atoms, 1,053 k-points) to 2.2 min (30 atoms, 91 k-points, cell with vacuum) on 16 vCPUs (Intel Xeon), summing to 5.2 min.", "r²SCAN single point, 2 runs (5 atoms): 1.8 min (2,704 k-points) and 2.6 min (2,184 k-points) on 4 vCPUs (Intel Xeon).", "Together these used 5.1 vCPU-hours.", "These runs were for 3 cuts of its faces together."]}}